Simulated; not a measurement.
{"property": "binding of a point defect to a dislocation", "host": "GaN", "host_structure": "wurtzite", "dislocation": "threading edge (a-type) dislocation", "burgers_vector": "1/3⟨11-20⟩, 3.18 Å long", "line": "[0001]", "glide_plane": "{1-100}", "form": "8 ring (rings as seen along the line), which in r²SCAN lies 0.12 eV/Å above the lowest form found", "defect": "Li in place of Ga", "series": ["Substitutes for Ga, and its vacancy, at the threading edge (a-type) dislocation (8 ring) in GaN, by defect", "Li in place of Ga at the dislocations of GaN, by dislocation"], "definition": "The defect's energy in the perfect crystal less that at its best place found at the core, each over the same cell without it, so that a positive value means attraction. The defect is defined by the atoms added and removed, and may take any shape. The main value has the Fermi level at the middle of each method's own gap, and on each side the charge that HSE06 makes stable there, among those found. The cores' own bands keep their filling.", "cell": "A periodic cell of 680 atoms, 10.4 Å long along the line, has two straight dislocations of opposite sign. Each lies 18 Å from the nearest other, and the cell was strained to cancel its mean stress, except along the line. One dislocation takes the defect.", "method": "Plane-wave PAW DFT in our DFT code, at 0 K, with no vibrations or spin–orbit coupling. Every run has a cutoff of 330 eV (the middle of its fade, and below the program's default for many elements) and Gaussian smearing of 0.01 eV. r²SCAN relaxed the structures, at its own lattice. The values in HSE06 and a dielectric-dependent r²SCAN hybrid (18.4% exact exchange, which is 1/ε∞ in r²SCAN) are single points on those. Each supercell's energy follows our DFT code's search for lower electronic states, magnetic ones included. The reference is a perfect supercell of 672 atoms with the same length along the line. Forces are under 0.02 eV/Å, at the k-point (¼, ¼, ¼). Charged cells have Kumagai and Oba's correction, with r²SCAN's static permittivity (a mean of 9.9), and the two cells are aligned by the potential at the atoms farthest from the cores. A charge counts only where our own test finds its carriers bound to the defect, and not spread through the cell or along a core. A carrier that only a hybrid's own relaxation would trap is missed.", "search": "At the core the learned potential PET-MAD made 61 relaxations, from unlike sites and from random leaps. At each charge of the main search another learned potential relaxed 41 starts. DFT relaxed 20 structures: the lowest of those and some sites picked for their strain or bonding, and at other charges its own lowest. The perfect crystal was searched likewise, with 10 in DFT.", "known_errors": "This kind of calculation missed its small check against measurements. In Si, r²SCAN binds neutral O 44% and neutral B 90% more strongly than measured, and neutral Au 53% more weakly, though measurements average over sites. A weaker check of sites, mostly against images of nitride alloys, passed with 9 of 10: in eight cases in GaN, AlN and diamond (four from one experiment) r²SCAN puts the solute on the observed side of the core, as its size alone would, and in GaN it picks the dislocation that gathers more Al, but not the one that gathers more Mg. Binding energies in other hosts, and the charge levels, are unchecked. In 15 repeats, a cell with 1.8 times the atoms changed r²SCAN's binding by 0.025 eV (3%) on average, and by up to 0.08 eV (20%) for a charged dopant in GaAs. In 5, a longer line changed it by 0.016 eV (1%) on average. In 29 random cases, two searches from different seeds, one twice as wide and neither with exchanges of atoms, gave main values within 0.05 eV in 25. For a vacancy and an interstitial in SiC they differed by 0.6 and 0.7 eV (19 and 66%). In 6 cases the energy at some charge differed by over 0.1 eV, so the other charges and the levels are less sure. On 67 bindings in 14 semiconductors, r²SCAN in VASP differed by 0.024 eV (2%) on average, and at most by 0.18 eV (43%), for Cu in InP. That leaves out five in which VASP ended in another spin state, and those in which it gave no value. In 58 tests of r²SCAN, PBEsol and RPBE on small cells, these settings gave forces within 0.5% of those at 600 eV with the default cores.", "doubts": ["Some of these results are doubtful; see the notes after them."], "charge": {"at_the_core": -2, "in_the_perfect_crystal": -2}, "binding_energy_eV": {"r²SCAN": 1.49, "HSE06": 1.54, "dielectric-dependent r²SCAN hybrid": 1.65}, "agreement": "All find attraction. They span 0.16 eV, or 10% of their mean size.", "by_charge": {"+2": {"r²SCAN at the core": "leaves holes in a band", "r²SCAN in the perfect crystal": "leaves holes in a band"}, "+1": {"r²SCAN at the core": "4 N at 1.92–2.39 Å, 1.0 μB", "r²SCAN in the perfect crystal": "4 N at 1.99–2.22 Å, 3.0 μB", "binding_eV": {"r²SCAN": 2.79, "HSE06": 3.84}}, "0": {"r²SCAN at the core": "3 N at 1.94–1.97 Å, 0.0 μB", "r²SCAN in the perfect crystal": "4 N at 1.94–2.13 Å, 2.0 μB", "binding_eV": {"r²SCAN": 2.47, "HSE06": 2.66}}, "−1": {"r²SCAN at the core": "3 N at 1.93–1.95 Å, 1.0 μB", "r²SCAN in the perfect crystal": "4 N at 1.97–2.36 Å, 1.0 μB", "binding_eV": {"r²SCAN": 1.9, "HSE06": 1.84}}, "−2": {"r²SCAN at the core": "4 N at 2.08–2.52 Å, 0.0 μB", "r²SCAN in the perfect crystal": "4 N at 2.04 Å, 0.0 μB", "binding_eV": {"r²SCAN": 1.49, "HSE06": 1.54}}}, "charge_levels": {"about": "Transitions between the charges that count, in eV above the perfect crystal's valence edge, so with no shallow, hydrogen-like ones. HSE06 has only the charges that r²SCAN makes stable in or near its gap, at the core or in the crystal. The core's are given only within the window in which the clean core stays neutral, as judged by the clean array's bands and by opening or forming a bond to trap two carriers, with like trials of one. Here it's narrowed by a deeper trap, which separate runs found by relaxing a guest's charged form without the guest.", "r²SCAN": {"crystal's_gap": 2.37, "in_the_perfect_crystal": {"0/−1": 0.25, "−1/−2": 0.73}, "window": [0.5, 2.03], "at_the_core": {"0/−1": 0.82, "−1/−2": 1.13}, "binding_eV_with_the_Fermi_level_at_the_window's_ends": [2.22, 1.49]}, "HSE06": {"crystal's_gap": 3.21, "in_the_perfect_crystal": {"+1/0": 0.03, "0/−1": 0.41, "−1/−2": 1.19}, "window": [0.65, 2.76], "at_the_core": {"+1/0": 1.2, "0/−1": 1.24, "−1/−2": 1.49}, "binding_eV_with_the_Fermi_level_at_the_window's_ends": [2.97, 1.54]}}, "by_place": {"about": "r²SCAN's binding at each unlike place that it relaxed, with the charge 0 there and in the perfect crystal. It leaves out 3 where the defect didn't hold that charge or the other dislocation changed, which may be lower.", "columns": ["x from the core's middle (Å)", "y", "the clean site's volume (% over the crystal's)", "nearest atoms", "binding (eV)"], "rows": [[0.0, -0.3, 6.8, "3 N at 1.94–1.97 Å, with 0 μB, for 2 in the crystal", 2.47], [3.8, 2.7, 4.4, "3 N at 1.97–2.03 Å, with 0 μB, for 2 in the crystal", 2.08], [1.4, -1.7, -8.3, "4 N at 1.85–1.93 Å, with 0 μB, for 2 in the crystal", 1.85]]}, "structures_in_r²SCAN": {"about": "Of the main states. Atoms are given in Å from the guest, with z along the line, and at the core y normal to {1-100}. The crystal's nearest neighbours are 1.95 Å apart. A Löwdin charge depends on its basis, and suits only a comparison of the two places.", "clean_core": {"period_ang": 5.18, "in_5.18_ang_of_line": {"rings_of_3_4_5_or_7_atoms": {}, "atoms_without_their_four_usual_neighbours": {"Ga bonded to 3 N": 1, "N bonded to 3 Ga": 1}}, "shortest_and_longest_bonds_ang": {"Ga–N": [1.82, 2.22]}, "least_and_greatest_bond_angle_deg": [90, 129]}, "at_the_core": {"ang_from_the_core's_middle": 2.5, "side": "away from the extra half-plane (stretched)", "clean_site's_Voronoi_volume_percent_over_the_crystal's": 15.6, "clean_site's_neighbours": {"N": 4}, "electron's_potential_energy_at_the_clean_site_over_the_far_atoms'_eV": -0.58, "nearest_atoms": "4 N at 2.08–2.52 Å", "ang_off_its_site": 0.07, "host_atoms_that_moved_over_0.3_bonds": 0, "Lowdin_charge_e": 0.78, "moment_added_to_the_cell_muB": 0.0, "charge_correction_eV": 0.2, "atoms": ["Li 0.00 0.00 0.00", "N 0.04 1.96 -0.69", "N 0.04 -0.10 2.11", "N -2.10 -0.94 -0.71", "N 2.20 -0.98 -0.72", "Ga 0.04 1.75 2.54", "Ga 0.08 -3.13 0.03", "Ga 0.04 1.78 -2.60", "Ga -1.62 2.74 -0.06", "Ga -1.80 -0.88 2.49", "Ga 1.71 2.71 -0.06", "N 0.02 -0.08 -3.24", "Ga 1.88 -0.92 2.49", "Ga -1.93 -0.90 -2.63", "N 0.08 -2.92 1.84", "Ga 2.05 -0.94 -2.63"]}, "in_the_perfect_crystal": {"nearest_atoms": "4 N at 2.04 Å", "ang_off_its_site": 0.03, "host_atoms_that_moved_over_0.3_bonds": 0, "Lowdin_charge_e": 0.78, "moment_added_to_the_cell_muB": 0.0, "charge_correction_eV": 0.23, "atoms": ["Li 0.00 0.00 0.00", "N 1.67 -0.96 -0.66", "N 0.00 1.93 -0.66", "N -1.67 -0.96 -0.66", "N 0.00 0.00 2.04", "Ga -1.58 -0.91 -2.54", "Ga 0.00 1.82 -2.54", "Ga 1.58 -0.91 -2.54", "Ga -3.14 -0.02 0.00", "Ga 3.14 -0.02 0.00", "Ga 1.56 2.73 0.00", "Ga -1.59 -2.71 0.00", "Ga -1.56 2.73 0.00", "Ga 1.59 -2.71 0.00", "Ga 1.56 -0.90 2.58", "Ga -1.56 -0.90 2.58", "Ga 0.00 1.80 2.58", "N 0.00 0.00 -3.23"]}}, "notes_on_the_results": {"doubts": ["With the guest replaced by Ga again, the dislocation relaxed up to 0.41 eV below the clean cell in r²SCAN. In every method such a fall is taken off the binding of each state whose core has changed in that way, which the main one's hasn't. A state that is only about halfway there is unsure by the whole fall, and a level includes any difference between its two charges' falls."]}, "run_times": ["r²SCAN relaxation of the host alone in the dipole's cell, with a search for lower electronic states, in our DFT code (680 atoms): 1,029 s on 32 vCPUs (AMD EPYC).", "a search of a defect's sites and shapes, with the learned potential PET-MAD, 2 runs (672 to 680 atoms): 172 to 365 s each on 16 vCPUs (AMD EPYC, Intel Xeon).", "r²SCAN relaxation of the defect in the dipole's cell, with a search for lower electronic states, in our DFT code, 20 runs (680 atoms): 42 to 368 s each on one H100.", "relaxations with a learned potential, and not DFT, 10 runs (672 to 680 atoms): 4 to 20 s each on one shared H100.", "r²SCAN relaxation of the host after the guest has left, in the dipole's cell, with a search for lower electronic states, in our DFT code, 7 runs (680 atoms): 41 to 62 s each on one H100.", "HSE06 single point of the defect in the dipole's cell, with a search for lower electronic states, in our DFT code, 4 runs (680 atoms): 88 to 107 s each on one H100.", "HSE06 single point of the host alone in the dipole's cell, with a search for lower electronic states, in our DFT code (680 atoms): 77 s on one H200.", "r²SCAN relaxation of carriers that the clean core traps, in the dipole's cell, with a search for lower electronic states, in our DFT code, 2 runs (680 atoms): 3,060 to 13,334 s each on 32 vCPUs (AMD EPYC).", "r²SCAN relaxation of carriers that the clean core traps, in the dipole's cell, with a search for lower electronic states, in our DFT code, 7 runs (680 atoms): 47 to 89 s each on one H100.", "HSE06 single point of carriers that the clean core traps, in the dipole's cell, with a search for lower electronic states, in our DFT code (680 atoms): 86 s on one H100.", "dielectric-dependent r²SCAN hybrid single point of the defect in the dipole's cell, with a search for lower electronic states, in our DFT code (680 atoms): 110 s on one H100.", "dielectric-dependent r²SCAN hybrid single point of the host alone in the dipole's cell, with a search for lower electronic states, in our DFT code (680 atoms): 110 s on one H100.", "r²SCAN relaxation of the host alone in the perfect supercell, with a search for lower electronic states, in our DFT code (672 atoms): 531 s on 32 vCPUs (AMD EPYC).", "r²SCAN relaxation of the defect in the perfect supercell, with a search for lower electronic states, in our DFT code, 10 runs (672 atoms): 38 to 324 s each on one H100.", "HSE06 single point of the defect in the perfect supercell, with a search for lower electronic states, in our DFT code, 4 runs (672 atoms): 86 to 118 s each on one H100.", "HSE06 single point of the host alone in the perfect supercell, with a search for lower electronic states, in our DFT code (672 atoms): 81 s on one H100.", "dielectric-dependent r²SCAN hybrid single point of the defect in the perfect supercell, with a search for lower electronic states, in our DFT code (672 atoms): 108 s on one H100.", "dielectric-dependent r²SCAN hybrid single point of the host alone in the perfect supercell, with a search for lower electronic states, in our DFT code (672 atoms): 99 s on one H200."]}